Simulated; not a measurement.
{"formula": "BaAl(BO3)F2", "space_group": "P6_3/m", "property": "band gap under pressure", "method": {"name": "r²SCAN, from cells of slightly less and more volume with the shape and atoms relaxed, at 0 K", "program": "dft", "known_error": "In our tests of r²SCAN on nine mostly stiff crystals without moments, the gap's dE/d ln V was on average 1.0 eV from the measured one and its dE/dP 7 meV per GPa, though a soft crystal's error per GPa can be many times that."}, "notes": ["The remaining notes are on the crystal's structure and ground state.", "The gap in r²SCAN is typically 20 to 30% too narrow, by our tests."], "structure": {"cell": {"a": 4.887, "c": 9.372}, "sites": [["Ba", "2b", 0, 0, 0], ["Al", "2c", "1/3", "2/3", 0.25], ["B", "2d", "2/3", "1/3", 0.25], ["O", "6h", 0.3829, 0.0555, 0.25], ["F", "4f", "1/3", "2/3", 0.0538]], "relaxed_in": "r²SCAN", "starting_structure": "a calculated one from the Materials Project"}, "values": {"gap_slope_with_pressure_meV_per_GPa": 111, "gap_slope_with_log_volume_eV": -8.28, "least_direct_gap_slope_with_log_volume_eV": -8.08, "hydrostatic_bulk_modulus_GPa": 74.6}, "ground_state": {"method": "r²SCAN", "program": "dft", "energy_above_hull_meV_per_atom": 0, "band_gap_eV": 7.21, "magnetic_order": "none"}, "notes_on_the_results": {"notes": ["With 2% less and more volume (steps of 0.02 in ln V), and the shape and atoms relaxed, the pressure changes by +1.58 and −1.41 GPa, which is a bulk modulus of 74.6 GPa. Each 1% of volume changes a by 0.20% and c by 0.59%.", "The r²SCAN gap changes by +166 meV when squeezed and by −165 meV when stretched, so dE/d ln V is −8.28 eV and dE/dP is 110.9 meV per GPa.", "The least direct gap changes by +162 meV when squeezed and by −161 meV when stretched, so its dE/d ln V is −8.08 eV and its dE/dP is 108.2 meV per GPa."]}, "run_times": {"this_property": ["r²SCAN relaxation in a fixed cell, 5 runs (16 atoms, 256 k-points): from 9 s (2 steps) to 16 s (4 steps) on 16 vCPUs, summing to 58 s.", "r²SCAN single point with band energies, 3 runs (16 atoms, 75 k-points): from 12 s (bands at 32 k-points) to 14 s (bands at 26 k-points) on 4 vCPUs (AMD EPYC), summing to 39 s.", "Together these used 18 vCPU-minutes."]}}